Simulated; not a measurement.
{"formula": "Y3PtAgAuIn3", "space_group": "P-6", "property": "relaxed structure and formation energy", "method": {"name": "r²SCAN", "program": "dft", "known_error": "On alloys and other crystals with few anions or none in our tests, it missed measured formation enthalpies by 0.05 eV per atom and volumes by 1.5% on average. Its competing phases and elements may have used any of our builds. Put on one zero, their energies agreed within 0.13 meV per atom in nine of ten, but about one magnetic run in fifty ended in another state."}, "notes": ["A learned potential took the relaxation's first steps, and DFT finished it. No distortion of lower symmetry was looked for, except any that an order of spins or orbitals brings, so the crystal may be unstable against one.", "The values with spin–orbit coupling rest on a further run, with no atom moved. All the others leave it out.", "The hull is built from a list of measured and predicted phases of these elements, in the same method. Most of those were relaxed by a learned potential and then loosely by DFT, which in a few left the potential's cell as it was.", "In our tests the cohesive energies of 22 transition metals missed by 0.4 eV per atom on average, and a compound carries its elements' errors in proportion.", "The states at the Fermi level are averaged over about 0.1 eV.", "Our list of phases has no other structure of this formula, so none was compared."], "structure": {"cell": {"a": 7.791, "c": 3.843}, "sites": [["Y", "3j", 0.3213, 0.0695, 0], ["Pt", "1b", 0, 0, 0.5], ["Ag", "1c", "1/3", "2/3", 0], ["Au", "1f", "2/3", "1/3", 0.5], ["In", "3k", 0.0692, 0.6661, 0.5]], "relaxed_in": "r²SCAN", "before_relaxation": {"source": "a calculated one from the Open Quantum Materials Database", "space_group": "P-6", "cell": {"a": 7.829, "c": 3.88}, "sites": [["Y", "3j", 0.3213, 0.0698, 0], ["Pt", "1b", 0, 0, 0.5], ["Ag", "1c", "1/3", "2/3", 0], ["Au", "1f", "2/3", "1/3", 0.5], ["In", "3k", 0.0697, 0.6673, 0.5]]}}, "values": {"formation_energy_eV_per_atom": -0.861, "energy_above_hull_meV_per_atom": 0, "cohesive_energy_eV_per_atom": 4.36, "band_gap_eV": 0.0, "states_at_fermi_level_per_eV_per_atom": 0.35, "unenhanced_sommerfeld_coefficient_mJ_per_K2_per_mol_of_atoms": 0.81, "density_g_per_cm3": 9.13, "volume_Å3_per_atom": 22.44, "magnetic_order": "none", "formation_energy_with_spin_orbit_eV_per_atom": -0.867, "band_gap_with_spin_orbit_eV": 0.0, "states_at_fermi_level_with_spin_orbit_per_eV_per_atom": 0.36, "dimensions_of_bonding": 3, "is_polar": false, "nearest_neighbours_Å": {"Ag–In": 2.81, "Au–In": 2.9, "Pt–In": 2.91, "Y–Pt": 2.98}, "neighbours": {"Y": "2 Pt at 2.98 Å, 2 Au at 3.10 Å, 1 Ag at 3.19 Å and 6 In (2 at 3.19, 2 at 3.35 and 2 at 3.43 Å)", "Pt": "3 In at 2.91 Å and 6 Y at 2.98 Å", "Ag": "6 In at 2.81 Å and 3 Y at 3.19 Å", "Au": "3 In at 2.90 Å and 6 Y at 3.10 Å", "In": "2 Ag at 2.81 Å, 1 Au at 2.90 Å, 1 Pt at 2.91 Å and 6 Y (2 at 3.19, 2 at 3.35 and 2 at 3.43 Å)"}, "shortest_distances_of_other_pairs_Å": {"In–In": 3.56, "Y–Y": 3.84, "Pt–Pt": 3.84, "Ag–Ag": 3.84, "Au–Au": 3.84}, "lowest_mixture_of_other_formulas": [{"formula": "Y3AgAu2In3", "space_group": "P-62m", "share_of_atoms": 0.5, "formation_energy_eV_per_atom": -0.769, "structure_is_from": "OQMD"}, {"formula": "Y3Pt2AgIn3", "space_group": "P-62m", "share_of_atoms": 0.5, "formation_energy_eV_per_atom": -0.939, "structure_is_from": "our own calculations"}], "energy_above_that_mixture_meV_per_atom": -7}, "notes_on_the_results": {"notes": ["The formation energy is relative to hcp Y (ferromagnetic in r²SCAN, unlike the real metal; the moments lower that metal by about 40 meV per Y atom), fcc Pt, fcc Ag, fcc Au and tetragonal In.", "No lower state came from starting with parallel spins."]}, "run_times": {"relaxation_and_ground_state": ["The learned potential PET-MAD, first guess at the structure, which DFT may not use (9 atoms): 14 s on 4 vCPUs (AMD EPYC).", "r²SCAN single point, 5 runs (9 atoms): from 10 s (225 k-points, light settings) to 27 s (637 k-points) on 4 vCPUs (AMD EPYC), summing to 1.7 min.", "r²SCAN relaxation (9 atoms, 250 k-points, 4 steps): 11 s on 16 vCPUs (AMD EPYC).", "r²SCAN single point with band energies (9 atoms, 250 k-points, bands at 152 k-points): 13 s on 16 vCPUs (AMD EPYC).", "r²SCAN single point with density of states (9 atoms, 128 k-points, 1,024-point k-mesh for the density of states): 16 s on 16 vCPUs (AMD EPYC).", "r²SCAN+SOC single point with density of states (9 atoms, 128 k-points, 1,024-point k-mesh for the density of states): 34 s on 16 vCPUs (AMD EPYC).", "Together these used 27 vCPU-minutes."]}}